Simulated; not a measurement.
{"formula": "Ni2RhPt", "space_group": "I-4m2", "property": "plasma frequency and Fermi velocity", "method": {"name": "r²SCAN", "program": "The DFT code and BoltzTraP2 26.3.1", "known_error": "In our tests on 28 metals, its plasma frequencies missed the measured ones by 13% in the median and were mostly too high, most of all in the magnets Fe and FeSn, at 1.7 and 2.6 times the measured."}, "notes": ["BoltzTraP2 interpolated the bands from 840 irreducible k-points. The sums over the Fermi surface are at 300 K, without spin–orbit coupling. The plasma frequency is Drude's, unscreened. All electrons are taken to have one mean free path λ, which isn't calculated. Correlations that make electrons heavier are left out.", "These are the figures of the magnetic order that is given, and can change much with that order.", "The remaining notes are on the crystal's structure and ground state.", "The magnetic orders were compared without spin–orbit coupling, which is strong on Rh, and can change which is lowest.", "r²SCAN can give a metal moments that are too large, or that the real one lacks, and can choose the wrong order."], "structure": {"cell": {"a": 3.678, "c": 7.558}, "sites": [["Ni", "2a", 0, 0, 0], ["Ni", "2c", 0, 0.5, 0.25], ["Rh", "2b", 0, 0, 0.5], ["Pt", "2d", 0, 0.5, 0.75]], "relaxed_in": "r²SCAN", "starting_structure": "a calculated one from the Alexandria database"}, "values": {"plasma_frequency_eV": 4.7, "rms_fermi_velocity_1e5_m_per_s": 3.45, "resistivity_times_mean_free_path_1e-16_ohm_m2": 9.06, "lowest_plasma_frequency_eV": 4.01, "highest_plasma_frequency_eV": 5.01, "resistivity_times_mean_free_path_along_best_axis_1e-16_ohm_m2": 8.06, "resistivity_times_mean_free_path_along_worst_axis_1e-16_ohm_m2": 12.0, "spin_polarisation_of_current_percent": -9}, "ground_state": {"method": "r²SCAN", "program": "dft", "energy_above_hull_meV_per_atom": 20, "magnetic_order": "ferromagnetic"}, "notes_on_the_results": {"notes": ["The plasma frequency is 5.01 eV in the ab plane and 4.01 along c, with a root mean square of 4.70.", "The resistivity times λ is 8.06 × 10⁻¹⁶ Ω m² in the ab plane and 12.0 along c, with a harmonic mean of 9.06.", "The mean plasma frequency is 3.17 eV for the majority spin and 3.47 eV for the minority spin, which add in squares. In these sums the two spins have 0.13 and 0.78 states per eV and atom, with root-mean-square velocities of 6.26 and 2.74 × 10⁵ m/s. With one relaxation time, the current's spin polarisation is 9%, in favour of the minority spin."]}, "run_times": {"this_property": ["r²SCAN single point with band energies (4 atoms, 3,888 k-points, bands at 153 k-points, spin-polarised): 39 s on 4 vCPUs (AMD EPYC).", "r²SCAN single point with band energies, 4 runs (4 atoms, 3,888 k-points, spin-polarised): from 20 s (bands at 330 k-points) to 27 s (bands at 840 k-points) on 16 vCPUs (AMD EPYC), summing to 91 s.", "BoltzTraP2, band interpolation and Boltzmann transport, 3 runs (4 atoms): from 24 s (13 bands, 330 irreducible k-points) to 25 s (13 bands, 840 irreducible k-points) on 4 vCPUs (AMD EPYC), summing to 74 s.", "Together these used 32 vCPU-minutes."]}}